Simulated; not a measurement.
{"formula": "TlNi(BO3)2", "space_group": "R-3", "property": "magnetic ground state among collinear orders", "method": {"name": "r²SCAN+U (U = 2.4 eV on Ni)", "program": "dft", "known_error": "On oxides and halides with a U in our tests, it told rightly whether a magnet has a net moment or is an antiferromagnet in 158 of 184, missed measured ordered moments by 0.3 μB on average, and gave an order to 10 of 11 that really have none. Its competing phases and elements may have used any of our builds. Put on one zero, their energies agreed within 0.13 meV per atom in nine of ten, but about one magnetic run in fifty ended in another state."}, "notes": ["The moments are spins alone, and a site's is that within a sphere whose radius is about 0.4 of its atom's shortest bond.", "The values with spin–orbit coupling rest on a further run, with no atom moved and the spins started along c. All the others leave it out.", "In our tests on oxides, the gap in r²SCAN with a U missed measured ones by 0.5 eV on average, and was about as often too wide as too narrow."], "caution": "Some of these results are doubtful; see the notes after them.", "values": {"magnetic_order": "ferromagnetic", "kind_of_order_is_decided_in_this_method": false, "net_moment_μB_per_formula_unit": 1.0, "magnetisation_T": 0.12, "site_moments_μB": {"Ni": 1.13, "O": [0.02, -0.04]}, "with_spin_orbit": {"sizes_of_spin_moments_μB": {"Ni": 1.13}, "net_spin_moment_μB_per_formula_unit": 1.0}, "without_it_on_the_same_k_points": {"sizes_of_spin_moments_μB": {"Ni": 1.13}, "net_spin_moment_μB_per_formula_unit": 1.0}, "list_of_orders_from_another_structure_or_filling": [{"order": "spins opposed in all of the Ni–Ni pairs at 4.65 Å, all at 4.76 Å and none at 5.70 Å", "energy_meV_per_magnetic_atom": -0.3}, {"order": "parallel spins", "energy_meV_per_magnetic_atom": 0}, {"order": "spins opposed in none of the Ni–Ni pairs at 4.65 Å, all at 4.76 Å and all at 5.70 Å", "energy_meV_per_magnetic_atom": 1.2}, {"order": "spins opposed in none of the Ni–Ni pairs at 4.65 Å, none at 4.76 Å and all at 5.70 Å", "energy_meV_per_magnetic_atom": 1.9}]}, "structure": {"cell": {"a": 4.75, "c": 15.23}, "sites": [["Tl", "3a", 0, 0, 0], ["Ni", "3b", 0, 0, 0.5], ["B", "6c", 0, 0, 0.24], ["O", "18f", 0.0311, 0.3036, 0.2428]], "relaxed_in": "r²SCAN+U (U = 2.4 eV on Ni)", "starting_structure": "a calculated one from the Alexandria database"}, "ground_state": {"method": "r²SCAN+U", "program": "dft", "energy_above_hull_meV_per_atom": 48}, "notes_on_the_results": {"notes": ["By their coarse meshes of k-points, the list's energies can be several meV off.", "The runs in the list of orders had another structure, spin state or filling of the orbitals than the ground state, so their energies don't measure the coupling of its spins.", "The magnetic order is undecided, since the lowest states are too close to rank with confidence. One of them has opposed spins and no net moment, and the values are for another.", "No state is clearly lower than this one, of those found from 13 collinear starts. The list's distances and energies, per Ni, are from rougher runs with fewer k-points, on one structure close to the final one. With the two compared states relaxed and with the full k-points, the best other state lies 0.3 meV per Ni lower. That is so slight that parallel spins are shown by convention. In the rougher runs, an opposed order at −0.3 meV per Ni has a gap in r²SCAN+U that is 0.31 eV wider than parallel spins'. The list leaves out further states, from +2.4 up.", "Parallel spins gain 58 meV per Ni on leaving the crystal's symmetry, under which the electrons share a degenerate level's orbitals equally. That comes from filling some of those orbitals rather than others, together with the distortion, and mostly from the filling if the atoms hardly move.", "A distortion to a lower symmetry strains the crystal by up to 2.9% and shifts atoms by up to 0.08 Å, which is averaged out in the structure that is given. Before that averaging, Ni has 6 O (2 at 1.90, 2 at 1.91 and 2 at 2.11 Å).", "The electrons with a U may settle in several states, and this is the lowest that a search found in this cell."]}}